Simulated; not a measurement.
{"formula": "Ca2ScMoO6", "space_group": "P2_1/c", "property": "band gap", "method": {"name": "HSE06, without phonons or spin–orbit coupling", "program": "dft", "known_error": "In our one test on a magnet of a 4d or 5d metal HSE06's gap was about 2 eV wider than the measured one, and in 44 magnetic insulators of 3d metals it missed by 0.7 eV on average."}, "notes": ["Those differ slightly, which adds to the error of any difference between the runs, and can by itself fail a check.", "The least direct gap is taken within one spin.", "HSE06's band edges were sought on its k-mesh, at points where the ground state's bands lie at or near their edges, and where its own levels pointed to a narrower gap. So a place that symmetry doesn't fix is usually taken from those bands, and is only rough.", "An atomic sphere holds only a third to three quarters of a 4d or 5d ion's spin.", "Coordinates of k are in the reciprocal axes of the conventional cell.", "The remaining notes are on the crystal's structure and ground state.", "The gap in r²SCAN+U may be too narrow, but a U on Mo or W can also open a gap in a crystal that is really a metal.", "r²SCAN+U can choose the wrong magnetic order, or give one to a crystal that really has none.", "A U can give moments to a compound with one d electron that really has none, as it does the metal SrVO₃, and VO₂, whose ions really pair."], "caution": "Some of these results are doubtful; see the notes after them.", "structure": {"cell": {"a": 5.444, "b": 5.632, "c": 9.607, "beta": 125.09}, "sites": [["Ca", "4e", 0.2431, 0.0535, 0.7518], ["Sc", "2a", 0, 0, 0], ["Mo", "2d", 0.5, 0, 0.5], ["O", "4e", 0.1685, 0.1877, 0.455], ["O", "4e", 0.2554, 0.7047, 0.4485], ["O", "4e", 0.3497, 0.0333, 0.2554]], "relaxed_in": "r²SCAN+U (U = 2.7 eV on Mo)", "starting_structure": "a calculated one from the Alexandria database"}, "values": {"band_gap_eV": 1.16, "gap_type": "indirect", "valence_top_at": "zone-boundary point k = (0.5, 0, −1)", "conduction_bottom_at": "Γ", "least_direct_gap_eV": 1.43, "least_direct_gap_at": "near k = (0.05, 0, 0.37)", "sizes_of_the_largest_moments_within_atomic_spheres_μB": {"Mo": 0.52}}, "ground_state": {"method": "r²SCAN+U", "program": "dft", "energy_above_hull_meV_per_atom": 0, "band_gap_eV": 0.76, "magnetic_order": "ferromagnetic", "kind_of_order_is_decided_in_this_method": false}, "notes_on_the_results": {"notes": ["Both edges belong to the majority spin.", "HSE06 can hold up moments and open a false gap in a compound of a 4d or 5d metal that is really a metal, as many ruthenates and molybdates are.", "The remaining notes are on the crystal's structure and ground state.", "The magnetic order is undecided, since the lowest states are too close to rank with confidence.", "The gap depends on the order: in r²SCAN+U and on the same k-points, another state, with opposed spins and no net moment, has a gap that is 0.37 eV wider."]}, "run_times": {"this_property": ["HSE06 single point with band energies (20 atoms, 36 k-points, bands at 6 k-points, spin-polarised): 80 s on 16 vCPUs (AMD EPYC).", "PBEsol+U single point, 2 runs (20 atoms, 12 k-points, spin-polarised): 11 s each on 4 vCPUs (AMD EPYC).", "PBEsol+U search for the lowest filling of the orbitals (20 atoms, 12 k-points, spin-polarised, light settings): 2.4 min on 4 vCPUs (AMD EPYC).", "HSE06 single point with band energies (20 atoms, 36 k-points, bands at 6 k-points, spin-polarised): 5.2 min on 16 vCPUs (AMD EPYC).", "Together these used 1.9 vCPU-hours."]}}